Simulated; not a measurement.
{"formula": "KCrAs2OSe6", "space_group": "C2", "property": "band gap", "method": {"name": "HSE06, without phonons or spin–orbit coupling", "program": "dft", "known_error": "In our tests on 44 magnetic insulators of 3d metals, HSE06 missed the measured gap, mostly an edge of absorption, by 0.7 eV on average, and was usually too wide."}, "notes": ["Whether the gap is direct is judged in the zone of the magnetic cell, which is twice as large as the crystal's primitive cell and folds its bands.", "The remaining notes are on the crystal's structure and ground state.", "r²SCAN+rVV10 can choose the wrong magnetic order, or give one to a crystal that really has none."], "caution": "The crystal's structure or ground state is in some doubt; see the notes after the results.", "structure": {"cell": {"a": 8.562, "b": 10.757, "c": 6.458, "beta": 100.54}, "sites": [["K", "2a", 0, 0, 0], ["Cr", "2b", 0, 0.4739, 0.5], ["As", "4c", 0.1914, 0.8101, 0.57], ["O", "2b", 0, 0.8853, 0.5], ["Se", "4c", 0.1547, 0.6318, 0.7519], ["Se", "4c", 0.1718, 0.4614, 0.2225], ["Se", "4c", 0.1836, 0.3106, 0.716]], "relaxed_in": "r²SCAN+rVV10", "starting_structure": "a calculated one from the Open Quantum Materials Database"}, "values": {"band_gap_eV": 1.93, "gap_type": "indirect", "least_direct_gap_eV": 1.97}, "ground_state": {"method": "r²SCAN+rVV10", "program": "dft", "energy_above_hull_meV_per_atom": 156, "band_gap_eV": 1.33, "magnetic_order": "antiferromagnetic"}, "notes_on_the_results": {"notes": ["The remaining notes are on the crystal's structure and ground state.", "The crystal's relaxation moved far from the starting structure."]}, "run_times": {"this_property": ["HSE06 single point with band energies (22 atoms, 12 k-points, bands at 10 k-points, spin-polarised): 2.1 min on 16 vCPUs (Intel Xeon)."]}}